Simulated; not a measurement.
{"formula": "YAg2F6", "space_group": "C2/m", "property": "Bader charges", "method": {"name": "r²SCAN, with Bader's analysis of the density", "program": "our DFT code", "known_error": "In our tests on over 100 crystals, our DFT code's and VASP's mean charges of an element differed by 0.01 e in the median, and by about 0.3 e at most, in perchlorates, where our DFT code's match a calculation with all the electrons."}, "notes": ["Sites are numbered by element in the order of the structure's list, and are given only where an element's atoms differ by 0.05 e or more.", "A Bader charge is not an oxidation state: in a salt it's usually smaller, and in an alloy it also counts how the atoms share the space.", "Our own script averages the atoms' charges, and gives any maximum of the density on a bond between two like atoms of a non-metal or metalloid to those atoms.", "The remaining notes are on the crystal's structure and ground state.", "r²SCAN can choose the wrong magnetic order, or give one to a crystal that really has none."], "caution": "The crystal's structure or ground state is in some doubt; see the notes after the results.", "values": {"mean_charges_e": {"Ag": 1.06, "Y": 2.42, "F": -0.76}, "charges_of_unlike_sites_e": {"F1": -0.71, "F2": -0.77, "F3": -0.78}, "mean_basin_volumes_Å3": {"Ag": 19.6, "Y": 12.2, "F": 14.6}}, "structure": {"cell": {"a": 12.171, "b": 3.944, "c": 7.149, "beta": 124.89}, "sites": [["Ag", "4i", 0.1753, 0, 0.6305], ["Y", "2a", 0, 0, 0], ["F", "4i", 0.0237, 0, 0.7069], ["F", "4i", 0.2035, 0, 0.3305], ["F", "4i", 0.3864, 0, 0.9633]], "relaxed_in": "r²SCAN", "starting_structure": "a calculated one from the Alexandria database"}, "ground_state": {"method": "r²SCAN", "program": "our DFT code", "energy_above_hull_meV_per_atom": 95, "magnetic_order": "ferromagnetic", "kind_of_order_is_decided_in_this_method": false}, "notes_on_the_results": {"notes": ["The remaining notes are on the crystal's structure and ground state.", "The magnetic order is undecided, since the lowest states are too close to rank with confidence.", "The gap depends on the order: in r²SCAN and on the same k-points, another state, with opposed spins and no net moment, has a gap that is 0.09 eV wider.", "Without a U, the gap in r²SCAN of a compound with moments on an open d shell can be several times too narrow."]}, "run_times": {"this_property": ["Our DFT code, r²SCAN single point with Bader charges (9 atoms, 512 k-points, spin-polarised): 26 s on 16 vCPUs (AMD EPYC)."]}}